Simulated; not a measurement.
{"formula": "AgRuO4F", "space_group": "C2/m", "property": "Bader charges", "method": {"name": "r²SCAN, with Bader's analysis of the density", "program": "our DFT code", "known_error": "In our tests on over 100 crystals, our DFT code's and VASP's mean charges of an element differed by 0.01 e in the median, and by about 0.3 e at most, in perchlorates, where our DFT code's match a calculation with all the electrons."}, "notes": ["Sites are numbered by element in the order of the structure's list, and are given only where an element's atoms differ by 0.05 e or more.", "A Bader charge is not an oxidation state: in a salt it's usually smaller, and in an alloy it also counts how the atoms share the space.", "Our own script averages the atoms' charges, and gives any maximum of the density on a bond between two like atoms of a non-metal or metalloid to those atoms.", "The remaining notes are on the crystal's structure and ground state.", "r²SCAN puts Cu's and Ag's filled d levels too high, so such a compound's gap is typically 0.8 to 1.5 eV too narrow, and can close."], "structure": {"cell": {"a": 9.02, "b": 7.523, "c": 7.861, "beta": 117.78}, "sites": [["Ag", "4i", 0.2004, 0, 0.1666], ["Ru", "4i", 0.3632, 0, 0.7157], ["O", "4i", 0.3469, 0, 0.4899], ["O", "4i", 0.4252, 0, 0.1251], ["O", "8j", 0.2274, 0.3124, 0.2575], ["F", "4i", 0.0473, 0, 0.8528]], "relaxed_in": "r²SCAN", "starting_structure": "a calculated one from the Alexandria database"}, "values": {"mean_charges_e": {"Ag": 1.07, "Ru": 2.36, "O": -0.68, "F": -0.69}, "charges_of_unlike_sites_e": {"O1": -0.7, "O2": -0.73, "O3": -0.66}, "mean_basin_volumes_Å3": {"Ag": 17.0, "Ru": 11.7, "O": 16.3, "F": 17.6}}, "ground_state": {"method": "r²SCAN", "program": "our DFT code", "energy_above_hull_meV_per_atom": 90, "magnetic_order": "none"}, "notes_on_the_results": {"notes": ["The basins leave out 6% of the cell, where the density is under 0.001 electrons per bohr³."]}, "run_times": {"this_property": ["Our DFT code, r²SCAN single point with Bader charges (14 atoms, 175 k-points): 27 s on 4 vCPUs (AMD EPYC)."]}}